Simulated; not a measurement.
{"formula": "TaRu5", "space_group": "Cmmm", "property": "orbital make-up of the electronic states", "method": {"name": "r²SCAN, with Löwdin's projections of the states", "program": "our DFT code", "known_error": "In our tests on 61 crystals, our DFT code and VASP agreed within 0.05 eV on a centre and 1 point on a share nine times in ten, but another choice of orbitals often changes a share by 10 to 60% of itself, and typically moves a centre by 0.1 eV, or by 0.3 for an early metal's d and 0.7 for a metal's p."}, "notes": ["Our DFT code projects the states on free atoms' orbitals, made orthogonal by Löwdin's method, and our own script averages over energy, so counts and shares are approximate.", "A shell's centre is the mean energy of the middle 80% of its filled states, over all its element's atoms, and its marks are the means around their 10% and 90% points. Its count includes its share of the bonds, so a formally empty shell has one too.", "Energies are from the Fermi level, and states are counted down to −12 eV, or −17 for Ta 5d. A shell may have gaps between its marks, so its centre is a mean and needn't be a level. Weight in a distant band can pull a mark far out, and the centre too.", "Densities of states are of both spins, and are converged to about 5%, except beside narrow peaks and in dips. Those at the Fermi level are averaged over about 0.1 eV, so beside a steep edge they take in its tail.", "The rest of the states lies in shells that aren't named, such as most elements' outer s, or in no orbital, as between the atoms. Most metals' empty p shells aren't projected on, so their neighbours' counts and shares take in part of that weight.", "These states are calculated without spin–orbit coupling, which would split Ta 5d."], "caution": "The crystal's structure or ground state is in some doubt; see the notes after the results.", "values": {"filled_shells": {"Ta 5d": {"electrons_per_atom": 3.7, "centre_eV": -3.03, "lower_mark_eV": -5.3, "upper_mark_eV": -0.9}, "Ru 4d": {"electrons_per_atom": 7.2, "centre_eV": -2.99, "lower_mark_eV": -5.3, "upper_mark_eV": -0.7}}, "states_at_the_fermi_level_per_eV_per_atom": 0.92, "mean_states_per_eV_per_atom_in_ranges_from_the_fermi_level": {"−1.5 to 0 eV": 1.07, "−0.3 to 0 eV": 0.99, "0 to 0.3 eV": 0.9, "0 to 1.5 eV": 0.85}, "shares_at_the_fermi_level_percent": {"Ru 4d": 86, "Ta 5d": 7, "the rest": 6}, "states_at_the_fermi_level_per_eV_per_atom_of_its_element": {"Ta 5d": 0.39, "Ru 4d": 0.95}}, "structure": {"cell": {"a": 3.827, "b": 11.747, "c": 3.807}, "sites": [["Ta", "2a", 0, 0, 0], ["Ru", "2c", 0.5, 0, 0.5], ["Ru", "4i", 0, 0.3251, 0], ["Ru", "4j", 0, 0.173, 0.5]], "relaxed_in": "r²SCAN", "starting_structure": "a calculated one from the Alexandria database"}, "ground_state": {"method": "r²SCAN", "program": "our DFT code", "energy_above_hull_meV_per_atom": 82, "magnetic_order": "none"}, "notes_on_the_results": {"notes": ["Within 1.5 eV of the Fermi level the density of states, per eV and atom and averaged over about 0.1 eV, is highest (1.27) at −1.40 eV. Within 1.5 eV of the Fermi level it is lowest (0.74) at +1.10 eV.", "The remaining notes are on the crystal's structure and ground state.", "Another structure of this formula, one from Alexandria in space group P-62m, lies 7 meV per atom below the crystal."]}, "run_times": {"this_property": ["Our DFT code, r²SCAN single point with density of states (6 atoms, 900 k-points, 5,508-point k-mesh for the density of states): 22 s on 16 vCPUs (Intel Xeon)."]}}